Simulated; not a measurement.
{"formula": "Y2Pd5Si2", "space_group": "P4/mmm", "property": "surface energy and work function", "of": {"face": "(1 0 1)", "terminations": ["YPd, with Pd at 0.87 Å beneath it as cut", "Pd, with Pd at 0.14 Å and Si at 0.52 Å beneath it as cut"]}, "method": {"name": "r²SCAN on a slab", "program": "dft", "known_error": "In our r²SCAN tests, work functions were 0.2 eV too low on average and up to 0.7 (37 faces of 16 crystals), and five elements' mean surface energies within 21% of measurement; compounds' are untested."}, "notes": ["The surface stress is rough: in our test on one face of a metal, it went from 0.8 to 1.9 N/m with the mesh and the thickness.", "The slab's two sides differ, so its energy and stress are their means, and any pair of numbers is in the order of the terminations.", "The slab is bare and stoichiometric. A learned potential (PET-OMat) chose its cut and starting positions, from which r²SCAN relaxed it, with its middle held. A reconstruction may have been missed, and no other thickness was tried."], "values": {"mean_surface_energy_J_per_m2": 1.76, "work_function_eV": [3.4, 4.28], "mean_tensile_surface_stress_averaged_over_directions_N_per_m": 0.8, "outer_atoms_move_out_from_slab_middle_A": [{"Pd": -0.23, "Y": -0.27}, {"Pd": -0.24}]}, "structure": {"cell": {"a": 4.137, "c": 8.971}, "sites": [["Y", "1a", 0, 0, 0], ["Y", "1b", 0, 0, 0.5], ["Pd", "1c", 0.5, 0.5, 0], ["Pd", "4i", 0, 0.5, 0.2311], ["Si", "2h", 0.5, 0.5, 0.3697]], "relaxed_in": "r²SCAN", "starting_structure": "a calculated one from the Alexandria database", "slab": {"atoms": 27, "thickness_A": 11.3, "surface_cell": {"a": 4.14, "b": 9.88, "gamma": 90.0}}}, "ground_state": {"method": "r²SCAN", "program": "dft", "energy_above_hull_meV_per_atom": 0, "magnetic_order": "none"}, "notes_on_the_results": {"notes": ["The cut breaks 19.6 Pd–Pd (2.93 Å), 19.6 Y–Pd (2.93 to 3.18 Å), 9.8 Y–Si (3.15 Å) and 4.9 Pd–Si (2.41 Å) bonds per nm², for the two new faces together.", "Another cut of this face gives 1.77 J/m², as the mean of its two sides.", "Another cut of this face gives 1.76 J/m²."]}, "run_times": {"this_property": ["The learned potential PET-OMat, first guess at the structure, which DFT may not use (9 atoms): 9 s on 4 vCPUs (AMD EPYC).", "The learned potential PET-OMat, screening and relaxations of candidate slabs, 4 runs (at most 112 atoms): from 29 s (1 face) to 3.5 min (12 faces) on 16 vCPUs (AMD EPYC), summing to 5.9 min.", "r²SCAN relaxation in a fixed cell, 6 runs (cell with vacuum): from 15 s (18 atoms, 81 k-points, 4 steps) to 3.9 min (54 atoms, 18 k-points, 5 steps) on 16 vCPUs (Intel Xeon), summing to 9.6 min.", "r²SCAN single point, 12 runs: from 13 s (9 atoms, 1,512 k-points) to 3.0 min (54 atoms, 42 k-points, cell with vacuum) on 16 vCPUs, summing to 13 min.", "Together these used 7.7 vCPU-hours.", "These runs were for 6 cuts of its faces together."]}}